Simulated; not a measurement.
{"step": "HfCp2Cl* → HfCpCl* + (Cp)*", "abbreviations": {"Cp": "cyclopentadienyl, C5H5"}, "face": "HfN(100)", "about": "Part of a network of reactions for the thermal atomic layer deposition of HfN on itself. The slab was cut from the crystal at rev-vdW-DF2's lattice (a = 4.529 Å), and is 6.9 Å thick, with its lowest 50% of atoms held and Hf and N outermost. In rev-vdW-DF2 it had the lowest surface energy of 6 endings with the film's own formula, of 6 low-index faces that aren't polar, each in its smallest cell. In rev-vdW-DF2's tests of this slab with Cl, CO and an adatom, a finer k-mesh than the energies' moved an energy of adsorption by up to 0.02 eV (1.1%), a wider cell (where the site was the same) by 0.01 eV (0.6%), and more held layers by 0.07 eV (3.0%), where the percentages are of those energies' mean size. Its low work function can bring the program's warning of density in the vacuum, but 7.5 Å more vacuum moved the energies of NH₃, NH₂ and Br by at most 0.001 eV (0.1% of their binding). Vibrations are taken on a rigid slab, so by the reduced mass the stretch of a bond to one of its N, other than H's, can be a quarter or more too low.", "method": "Plane-wave PAW DFT in our DFT code. rev-vdW-DF2 made the structures and vibrations, from starts that learned potentials proposed, and r²SCAN+rVV10, optB88-vdW and RPBE are single points on those structures. optB88-vdW is close kin to rev-vdW-DF2, so their agreement shows little, and RPBE has no dispersion, so it binds large fragments too weakly. A star marks what is adsorbed. Each fragment is alone in its cell on a clean face, where a film that grows is crowded and rough. Energies are electronic, with no zero-point energy unless they say so. The slab is Hf60N60, with its lowest 60 atoms held, in a cell of 1.54 nm² by 27.5 Å, with a dipole correction. Its k-mesh is 2×2 shifted for structures and 3×3 shifted for energies, which are extrapolated from a Gaussian smearing of 0.2 eV. Each energy had a search for lower electronic states. rev-vdW-DF2's also tested for a magnet, and the other methods have spin only where it found one. Wavenumbers are with the slab held still, so by the reduced mass the stretch of a bond to one of its atoms is too low, by up to about half where that atom is much the lighter. Reactants and products are each at their lowest found, and apart, from runs that aren't among those timed here. Atoms count as bonded within 1.22 times the sum of their covalent radii plus 0.1 Å, and hollows of different stacking aren't told apart.", "search": "The learned potential PET-MAD began 32 scans, and refined the lowest. Another learned potential climbed from 32 copies of the lowest tops. A second search began from a low pose of HfCp2Cl* that DFT had relaxed. DFT tried 5 of the lowest paths, and a lower one may exist. Moves between sites and conformers are taken to be faster than the step. One calculator jumped between all these structures, which is the likely cause of any warning on its trajectory's energy.", "known_errors": ["Against 15 barriers of small molecules on Ru, Rh, Ir and NiAl, derived from measurements (three are those of functionals that match molecular beams, one of them RPBE), the mean absolute error was 0.41 eV (46% of the mean size) in rev-vdW-DF2, 0.50 (55%) in r²SCAN+rVV10, 0.35 (39%) in optB88-vdW and 0.16 (18%) in RPBE. On average rev-vdW-DF2 put the 7 from the gas 0.56 eV (77%) too low, the 5 splittings on the surface 0.29 eV (31%) too low and the 3 recombinations 0.28 eV (22%) too high. In rev-vdW-DF2, 29 differences between them of over 0.2 eV (0.87 on average) were 58% off, and 86% had the right sign. So rev-vdW-DF2 missed our pass mark (0.2 eV and 25%, with differences under 50% off and 85% right in sign). RPBE met it. Trends between faces are barely tested. No measured case had a halogen, a precursor or a large ligand, or was on Mo or a silicide.", "In all 26 whole reactions that were checked against tabulated enthalpies (of metal halides, carbonyls and RuO₄), all four methods put the way from the gaseous precursor to the film too far uphill, by a mean 1.6 to 1.9 eV a molecule (47% to 57% of the mean size). Their spread doesn't show this error, and how it's shared among the steps is unknown.", "A random 162 steps were searched again on PET-MAD alone, about three times as hard and from another seed. In rev-vdW-DF2 its top was over 0.1 eV lower (about 14% of a typical barrier) in 24, and that much higher in 11. Only 10 of the lower ones were converged saddles that lead to the products, and those were at most 0.5 eV lower.", "As a test of the program alone, VASP made r²SCAN+rVV10 single points on the same structures for 1099 steps of smaller fragments without spin. Its barriers differed from our DFT code's by a mean 0.004 eV (0.6% of their mean size), and by at most 0.03."], "outcome": "The top is a saddle that was converged on DFT's forces, with a negative curvature along its mode. DFT relaxations from its two sides gave the structures before and after it. Those could stop at 0.05 eV/Å, so either may be a shelf and no true minimum.", "top_above_the_reactants_eV": {"rev-vdW-DF2": 0.11, "r²SCAN+rVV10": 0.12, "optB88-vdW": 0.06, "RPBE": 0.0, "range": "0.12 eV, of values near zero (0.06 eV without RPBE)"}, "reaction_energy_eV": {"rev-vdW-DF2": -0.41, "r²SCAN+rVV10": -0.43, "optB88-vdW": -0.46, "RPBE": -0.7, "range": "0.29 eV, 58% of their mean size (0.05 eV without RPBE)", "signs": "agree"}, "rates": {"about": "By transition-state theory, at kT/h over the highest in free energy of the top and the two sides, with no tunnelling, diffusion or count of equivalent paths. Where two fragments meet, a constant is per site, and is to be multiplied by both coverages. The adsorbate's atoms vibrate harmonically on a rigid slab, with imaginary modes and those under 50 cm⁻¹ raised to that, which understates the entropy of what is loosely bound.", "°C": [200, 300, 400], "forward": {"rev-vdW-DF2_zero_point_change_to_the_top_eV": 0.04, "rev-vdW-DF2_prefactor_over_the_top_at_300_°C_per_s": "7.0e+12", "log10_rate_constant_per_s": {"rev-vdW-DF2": [11.3, 11.6, 11.8], "r²SCAN+rVV10": [11.2, 11.5, 11.7], "optB88-vdW": [11.8, 12.0, 12.1], "RPBE": [12.4, 12.5, 12.6], "range": [1.2, 1.0, 0.9], "range_without_RPBE": [0.6, 0.5, 0.4]}}, "backward": {"rev-vdW-DF2_zero_point_change_to_the_top_eV": -0.04, "rev-vdW-DF2_prefactor_over_the_top_at_300_°C_per_s": "6.7e+11", "log10_rate_constant_per_s": {"rev-vdW-DF2": [6.7, 7.6, 8.3], "r²SCAN+rVV10": [6.4, 7.3, 8.0], "optB88-vdW": [6.7, 7.6, 8.2], "RPBE": [4.7, 6.0, 6.8], "range": [2.0, 1.6, 1.5], "range_without_RPBE": [0.3, 0.3, 0.3]}}}, "in_rev-vdW-DF2": {"apart": {"HfCp2Cl*": "Hf to 4 Hf and 1 N; C to 1 Hf (×3); Cl to 1 Hf", "HfCpCl*": "Hf to 4 Hf and 1 N; C to 1 Hf; Cl to 1 Hf", "(Cp)*": "C to 1 Hf (×2)"}, "along_the_path": {"before": {"eV_against_the_top_on_the_structures_mesh": -0.11, "parting_Hf1–C16_Å": 2.49, "bonded": "Hf to 4 Hf and 1 N; C to 1 Hf (×3); Cl to 1 Hf"}, "top": {"eV_against_the_top_on_the_structures_mesh": 0.0, "parting_Hf1–C16_Å": 2.98, "bonded": "Hf to 4 Hf and 1 N; C to 1 Hf (×3); Cl to 1 Hf"}, "after": {"eV_against_the_top_on_the_structures_mesh": -0.36, "parting_Hf1–C16_Å": 4.01, "bonded": "Hf to 4 Hf and 1 N; C to 1 Hf (×4); Cl to 1 Hf"}}, "at_the_top": {"bonds_to_the_slab_Å": {"Hf1–N(s)": [2.19], "Hf1–Hf(s)": [3.07, 3.16, 3.16, 3.22], "C6–Hf(s)": [2.77], "C16–Hf(s)": [2.53], "C18–Hf(s)": [2.71], "Cl22–Hf(s)": [2.61]}, "own_bonds_Å": {"Hf1–C2": 2.51, "Hf1–C4": 2.45, "C2–C4": 1.42, "Hf1–C6": 2.42, "C4–C6": 1.44, "Hf1–C8": 2.46, "C6–C8": 1.44, "Hf1–C10": 2.5, "C2–C10": 1.42, "C8–C10": 1.42, "C12–C14": 1.41, "C14–C16": 1.46, "C16–C18": 1.47, "C12–C20": 1.42, "C18–C20": 1.41, "Hf1–Cl22": 2.52}, "bader_charge_e": -0.9, "bader_charges_e": {"Hf1": 1.38, "C2": -0.15, "C4": -0.16, "C6": -0.3, "C8": -0.17, "C10": -0.14, "C12": -0.11, "C14": -0.14, "C16": -0.29, "C18": -0.19, "C20": -0.13, "Cl22": -0.73}, "work_function_eV": {"clean": 2.87, "with_it": 3.09}, "d_band_centre_of_the_bonded_atoms_when_clean_eV": 1.44, "largest_move_of_a_slab_atom_Å": 0.2, "wavenumbers_cm-1": "85i 50 64 68 78 93 102 113 137 139 173 186 212 254 258 264 274 301 560 572 579 585 675 690 715 727 744 756 760 789 800 817 837 846 851 856 953 955 974 985 1026 1033 1042 1044 1067 1086 1194 1220 1259 1319 1343 1349 1377 1392 1397 1405 2782 2962 3069 3077 3094 3102 3123 3135 3147 3159", "structure_Å": "Hf1 0.00 0.00 2.13; C2 -0.70 -0.72 4.43; H3 -1.00 0.02 5.18; C4 -1.55 -1.34 3.48; H5 -2.63 -1.22 3.40; C6 -0.75 -2.23 2.68; H7 -1.17 -3.06 2.09; C8 0.60 -2.15 3.16; H9 1.43 -2.75 2.83; C10 0.62 -1.21 4.23; H11 1.50 -0.90 4.78; C12 -4.61 2.37 2.62; H13 -5.69 2.29 2.77; C14 -3.71 1.29 2.57; H15 -3.96 0.25 2.77; C16 -2.34 1.81 2.47; H17 -1.58 1.44 3.19; C18 -2.49 3.26 2.42; H19 -1.66 3.95 2.60; C20 -3.87 3.58 2.54; H21 -4.28 4.59 2.64; Cl22 1.22 2.16 2.59; Hf(s) -1.97 1.29 0.02; Hf(s) 1.22 2.07 -0.01; Hf(s) -1.13 -1.86 -0.04; Hf(s) 2.05 -1.08 -0.02; N(s) 0.04 0.13 -0.05; Hf(s) -2.69 4.35 -0.06"}}, "notes": ["Whatever has over nine atoms other than H is in a wider cell than the rest. Each energy is taken against its own cell's clean slab."], "run_times": ["a search for a fragment's poses with the learned potential PET-MAD (142 atoms): 1,397 s on 16 vCPUs (Intel Xeon).", "a search for a step's saddles with the learned potential PET-MAD, 2 runs (142 atoms): 2,117 to 3,562 s each on 16 vCPUs (AMD EPYC).", "a run of our DFT code that needed more memory, 3 runs (120 to 142 atoms): 345 to 34,617 s each on 16 vCPUs (AMD EPYC, Intel Xeon).", "rev-vdW-DF2 search for a saddle and its ends in our DFT code, with the learned potential PET-MAD choosing the steps (142 atoms): 9,260 s on 32 vCPUs (AMD EPYC).", "rev-vdW-DF2 relaxation of a slab in our DFT code (120 atoms): 125 s on 16 vCPUs (AMD EPYC).", "rev-vdW-DF2 single point on a slab in our DFT code, with a search for lower electronic states, 2 runs (120 to 142 atoms): 968 to 1,102 s each on 32 vCPUs (Intel Xeon).", "r²SCAN+rVV10 single point on a slab in our DFT code, with a search for lower electronic states, 2 runs (120 to 142 atoms): 814 to 994 s each on 16 vCPUs (Intel Xeon).", "optB88-vdW single point on a slab in our DFT code, with a search for lower electronic states, 2 runs (120 to 142 atoms): 323 to 401 s each on 16 vCPUs (Intel Xeon).", "RPBE single point on a slab in our DFT code, with a search for lower electronic states, 2 runs (120 to 142 atoms): 176 to 226 s each on 16 vCPUs (AMD EPYC, Intel Xeon).", "rev-vdW-DF2 single point on a slab in our DFT code, with a search for lower electronic states (120 atoms): 122 s on 16 vCPUs (AMD EPYC).", "searches for saddles and their ends with a learned potential, and not DFT (142 atoms): 37 s on one shared H100.", "rev-vdW-DF2 search for a saddle and its ends in our DFT code, with the learned potential PET-MAD choosing the steps, 2 runs (142 atoms): 1,678 to 5,998 s each on 16 vCPUs (AMD EPYC, Intel Xeon).", "rev-vdW-DF2 force constants of an adsorbate by finite differences in our DFT code, 4 runs (142 atoms): 1,937 to 5,636 s each on 16 vCPUs (Intel Xeon)."]}